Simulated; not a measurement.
{"formula": "WMoTe2Se2", "space_group": "P-6m2", "property": "point defect", "of": {"defect": "V on W's site"}, "method": {"name": "r²SCAN+rVV10 supercell at one k-point, searched from several starting structures in PBEsol, corrected for its size, and set against HSE06's band edges", "program": "VASP 6.6.1, with our DFT code for the band edges and the permittivity, and pydefect 0.10.1 for the correction", "known_error": "Twenty-nine levels of Ti to Cu, nearly all in tetrahedral semiconductors, were 0.2 eV from measured ones on average, but both in gaps of over 3.5 eV were 0.8 too high; formation energies were 0.5 eV off for Schottky and Frenkel pairs, nearly all in halides, and a like calculation of neutral oxygen vacancies was 0.8 eV off."}, "notes": ["Charges from +1 to −1 were calculated, in a supercell of 54 atoms whose images lie 10.2 Å apart. There, at one mean-value k-point, away from Γ, VASP relaxed 13 defect structures with PBEsol, and then, with r²SCAN+rVV10, the best at each charge that the defect held. A relaxation stops, often at its first step in the second functional, once it is predicted to gain under 4 meV more in the first or 8 meV in the second, and that gain is counted. One that runs out of steps may have up to 50 meV left. The size correction (after Kumagai and Oba) uses a static permittivity of 7.5 to 18.2 by axis.", "Where V has a partly filled d or f shell, its levels are less sure, since r²SCAN misplaces such a shell.", "Only the nearest neighbours are listed, so longer bonds may be left out.", "The remaining notes are on the crystal's structure and ground state.", "Without spin–orbit coupling, a narrow gap in r²SCAN+rVV10 of a compound of Sb, Te, Hg or Tl can be too wide as well as too narrow.", "With spin–orbit coupling a gap in r²SCAN+rVV10 is usually too narrow, so it needn't be nearer the real one than the gap without."], "caution": "Some of these results are doubtful; see the notes after them.", "structure": {"cell": {"a": 3.412, "c": 13.708}, "sites": [["W", "1a", 0, 0, 0], ["Mo", "1d", "1/3", "2/3", 0.5], ["Te", "2g", 0, 0, 0.3655], ["Se", "2h", "1/3", "2/3", 0.1187]], "relaxed_in": "r²SCAN+rVV10", "starting_structure": "a calculated one from the Alexandria database"}, "values": {"host_band_gap_eV": 1.06, "stable_charges": [0, -1], "transition_levels": [{"charges": "0/-1", "above_valence_band_eV": 0.07, "below_conduction_band_eV": 0.98, "kind": "shallow acceptor"}], "formation_energy_with_fermi_level_at_valence_band_top_eV": {"0": 0.71, "-1": 0.79}, "formation_energy_with_fermi_level_in_mid_gap_eV": 0.26, "growth_for_these_energies": {"favours_the_defect": "most", "chemical_potentials_from_elements_at_0_K_eV": {"V": -1.38, "W": -0.22}, "in_equilibrium_with": ["the phases into which the crystal would decompose, in its place", "solid MoTe₂ from the Materials Project", "solid WSe₂ from the Materials Project", "solid VTe₂ (structure by analogy)", "solid W₂MoSe₆ from our own calculations"]}}, "ground_state": {"method": "r²SCAN+rVV10", "program": "our DFT code", "energy_above_hull_meV_per_atom": 35, "magnetic_order": "none"}, "notes_on_the_results": {"notes": ["Aligned by the mean electrostatic potential, HSE06's valence-band top lies 0.18 eV below r²SCAN+rVV10's, and its conduction-band bottom 0.11 eV above r²SCAN+rVV10's, whose gap is 0.76 eV with the supercell's settings. These values leave out spin–orbit coupling, which narrows the ground state's gap by 0.13 eV. Unless it is said below, a deep level stays put while those edges move, so its depth changes by that edge's shift.", "The level (0/−1) is shallow: no deeper state of its hole was found by a search that began in PBEsol, and a hydrogen-like model with a calculated band mass of 1 free-electron masses binds it by roughly 0.074 eV.", "At a charge of −1, it has 6 Se at 2.51 Å, where W had 6 Se at 2.56 Å.", "These energies put the crystal 35 meV per atom above its competing phases of other formulas, so it is taken as level with them, which narrows the chemical potentials' range or fixes them.", "With the Fermi level less than 0.27 eV below the conduction-band bottom its energy is below zero, so it would form until it had pushed the Fermi level back."]}, "run_times": {"this_property": ["Our DFT code, r²SCAN single point, 2 runs (6 atoms): 8 s (98 k-points) and 11 s (363 k-points) on 4 vCPUs (AMD EPYC).", "Our DFT code, r²SCAN single point with band energies, 2 runs (6 atoms, 243 k-points): 10 s (bands at 18 k-points) and 21 s (bands at 98 k-points) on 4 vCPUs (AMD EPYC).", "Our DFT code, HSE06 single point with band energies (6 atoms, 128 k-points, bands at 3 k-points): 1.7 min on 16 vCPUs (Intel Xeon).", "Our DFT code, HSE06 single point (6 atoms, 128 k-points): 29 s on 16 vCPUs (AMD EPYC).", "Our DFT code, r²SCAN single point with band energies (6 atoms, 243 k-points, bands at 4 k-points): 10 s on 4 vCPUs (Intel Xeon).", "Our DFT code, r²SCAN DFPT Γ-point phonons, permittivity and Born charges with their ground state (6 atoms, 363 k-points, further k-points of its own for the field's response): 38 s on 16 vCPUs (AMD EPYC).", "pydefect, finite-size charge corrections, 11 runs: 2 to 3 s each on 4 vCPUs (AMD EPYC), summing to 29 s.", "Its runs, timed or not, include those on the perfect crystal, and any on an element, but not those behind its hull of competing phases."]}}